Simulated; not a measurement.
{"material": "I4/mcm Pt₃Ge(101) on Fm-3m Rh(111)", "family": "joints between two conductors", "design": {"substrate": "Rh", "film": "Pt3Ge", "fit": 1}, "method": "One abrupt interface between two stoichiometric slabs in vacuum, at 0 K, with the film strained to the substrate. Indices are on the axes of each space group's standard setting. Each crystal was relaxed beforehand in r²SCAN+rVV10 in VASP. The learned potential PET-MAD ranked its faces and endings, and with D3 chose the arrangement, and but for magnetic metals and some other magnets set the film's thinning and inner displacements and each slab's far face, which DFT holds as they are. r²SCAN+rVV10 in our DFT code (PAW, 480 eV, dipole correction) relaxed up to 6 Å on each side of the interface, and the same atoms of each slab alone, for up to three pairs of endings. The values are those of the pair with the highest work of separation less the cost of its two cuts, which is the potential's less what the bare slabs gain in DFT.", "check_against_measurements": {"summary": "The works were compared with published values for 30 pairs. The 6 pairs of solid elements, whose values rest on estimated surface energies, were 0.27 J/m² off (root mean square), but the 24 of a metal on a carbide, nitride or boride, mostly measured as liquid drops and then raised by 28% (the median by which the solid metals' calculated surface energies exceed their liquids' measured surface tensions), were 1.3 J/m² too high on average, and their differences hardly beat predicting none (1.15 against 1.26 J/m²). The work functions of 41 faces, nearly all of elements, were 0.31 eV off, and 0.11 eV too low on average. Works between other compounds, and the distance, are unchecked. About a fifth of the library was added after this comparison: most of its magnets, ordered alloys and semimetals, every crystal of over 24 atoms, and those with Pr, Nd or a noble gas.", "properties": {"work of separation": {"bar": "missed, with an error in a change of 1.18 J/m², against a bar of 0.45 and 1.44 for predicting no change", "least_change_taken_as_resolved": "1.45 J/m²"}, "contact potential": {"bar": "missed, with an error in a change of 0.41 eV, against a bar of 0.30 and 0.82 for predicting no change", "least_change_taken_as_resolved": "0.45 eV"}}}, "warnings": ["Nothing tests how far the two crystals would react in time, or whether this interface could be grown. Other faces, endings or oxygen contents can give very different values."], "substrate": {"formula": "Rh", "space_group": "Fm-3m", "lattice_lengths_A": [3.795, 3.795, 3.795], "face": "(111)", "cells_in_the_ending": 1, "outer_planes_before_relaxing": "Rh, Rh at 2.2 Å", "bare_work_function_eV": 5.22}, "film": {"formula": "Pt3Ge", "space_group": "I4/mcm", "lattice_lengths_A": [5.519, 5.519, 7.98], "face": "(101)", "cells_in_the_ending": 1, "outer_planes_before_relaxing": "Pt₂Ge, Pt at 0.5 Å, Pt₂Ge at 2.4 Å, Pt at 2.8 Å", "on_the_relaxed_bare_face": "each element's outermost atom lies at a depth of 0.0 Å for Ge and 0.2 Å for Pt", "note": "The lattice lengths are the unstrained crystal's, and the bare levels the strained film's.", "bare_work_function_eV": 5.37}, "fit": "1 cell of Pt₃Ge(101) on 4 of Rh(111), with [010] along [10-1], in 24.9 Å² and 48 atoms; the film is strained by −2.8% and −4.2% in the plane and +5.2% along its normal", "values": {"work_of_separation_J_per_m2": 4.02, "shortest_distance_across_A": 2.55, "contact_potential_eV": 0.15}, "standard_errors": {}, "definitions": {"work_of_separation_J_per_m2": "The energy to part the interface into two relaxed slabs, with the film still strained.", "shortest_distance_across_A": "The shortest distance between an atom of the substrate and one of the film.", "contact_potential_eV": "The film's work function less the substrate's, on the bare faces that join."}, "search": ["the learned potential PET-MAD, with D3's dispersion, relaxed 32 placings, and has a work of separation of 4.15 J/m² for this one", "Pt₃Ge ends, before relaxing and in one cell of its face, in Pt₂Ge, Pt at 0.5 Å, Pt₂Ge at 2.4 Å, Pt at 2.8 Å"], "other_endings": [], "bonding": "shortest distance across 2.55 Å (Ge–Rh, the film's atom first); contacts within 1.17 times their covalent radii and 0.7 Å of both atoms' shortest: Ge–Rh 12.0 per nm² at 2.55–2.58 Å, Pt–Rh 36.1 per nm² at 2.69–3.04 Å", "structure": {"cell_A": [[5.366, 0.0, 0.0], [-2.683, 4.647, 0.0], [0.0, 0.0, 38.4]], "symbols": "Rh Rh Rh Rh Rh Rh Rh Rh Rh Rh Rh Rh Rh Rh Rh Rh Rh Rh Rh Rh Rh Rh Rh Rh Pt Pt Ge Pt Pt Pt Ge Pt Pt Pt Ge Pt Pt Pt Ge Pt Pt Pt Ge Pt Pt Pt Ge Pt", "substrate_atoms": 24, "positions_from_the_learned_potential_A": [[1.34, 0.77, 6.55], [0.0, 1.55, 8.69], [0.01, 0.0, 10.85], [1.35, 0.78, 13.04], [0.01, 1.55, 15.18], [-0.0, 0.02, 17.44], [0.0, 3.1, 6.55], [-1.34, 3.87, 8.69], [-1.34, 2.33, 10.85], [0.0, 3.1, 13.05], [-1.33, 3.88, 15.24], [-1.31, 2.34, 17.38], [4.03, 0.77, 6.55], [2.68, 1.55, 8.69], [2.69, 0.0, 10.85], [4.03, 0.77, 13.05], [2.69, 1.55, 15.23], [2.68, 0.01, 17.37], [2.69, 3.1, 6.55], [1.34, 3.87, 8.69], [1.35, 2.33, 10.85], [2.69, 3.1, 13.06], [1.36, 3.88, 15.25], [1.35, 2.31, 17.39], [2.07, 1.88, 31.63], [-2.38, 4.49, 31.52], [0.57, 4.45, 31.85], [-0.64, 2.38, 31.31], [1.29, 3.65, 29.49], [3.02, 1.55, 29.06], [0.12, 1.55, 29.1], [-1.37, 4.12, 28.98], [4.62, 0.33, 26.97], [0.22, 2.9, 26.89], [3.09, 2.88, 26.94], [1.92, 0.77, 26.51], [3.95, 2.03, 24.73], [-2.41, 4.56, 24.34], [0.09, 4.57, 24.32], [1.25, 2.47, 24.28], [-0.8, 3.36, 22.25], [2.85, 1.28, 22.19], [0.38, 1.27, 22.15], [1.91, 3.8, 21.75], [1.22, 0.6, 19.87], [0.14, 3.08, 19.69], [2.67, 3.08, 19.44], [3.88, 0.93, 19.67]], "relaxed_positions_A": [[1.34, 0.77, 6.55], [0.0, 1.55, 8.69], [0.01, 0.0, 10.85], [1.35, 0.78, 13.04], [0.01, 1.55, 15.18], [-0.01, 0.02, 17.44], [0.0, 3.1, 6.55], [-1.34, 3.87, 8.69], [-1.34, 2.33, 10.85], [0.01, 3.11, 13.04], [-1.34, 3.88, 15.24], [-1.32, 2.34, 17.38], [4.03, 0.77, 6.55], [2.68, 1.55, 8.69], [2.69, 0.0, 10.85], [4.03, 0.77, 13.04], [2.7, 1.56, 15.23], [2.67, 0.02, 17.38], [2.69, 3.1, 6.55], [1.34, 3.87, 8.69], [1.35, 2.33, 10.85], [2.69, 3.1, 13.06], [1.36, 3.88, 15.25], [1.34, 2.32, 17.39], [2.08, 1.87, 31.64], [-2.38, 4.48, 31.54], [0.57, 4.44, 31.86], [-0.64, 2.37, 31.33], [1.3, 3.64, 29.5], [3.03, 1.54, 29.07], [0.12, 1.54, 29.11], [-1.36, 4.11, 29.0], [4.63, 0.32, 26.98], [0.23, 2.89, 26.9], [3.1, 2.87, 26.95], [1.93, 0.76, 26.52], [3.96, 2.02, 24.74], [-2.41, 4.54, 24.37], [0.1, 4.55, 24.33], [1.26, 2.45, 24.3], [-0.84, 3.37, 22.25], [2.81, 1.29, 22.19], [0.34, 1.28, 22.14], [1.87, 3.81, 21.78], [1.22, 0.57, 19.87], [0.14, 3.06, 19.69], [2.67, 3.06, 19.44], [3.88, 0.92, 19.67]], "largest_force_eV_per_A": 0.013}, "run_times": ["structure search with the learned potential PET-MAD and D3 (48 atoms): 86 s on 16 vCPUs (AMD EPYC).", "r²SCAN+rVV10 relaxation of a slab in our DFT code, 3 runs (24 to 48 atoms): 27 to 113 s each on 16 vCPUs (AMD EPYC, Intel Xeon).", "r²SCAN+rVV10 single point of a slab in our DFT code, 3 runs (24 to 48 atoms): 64 to 318 s each on 16 vCPUs (Intel Xeon)."]}